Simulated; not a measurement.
{"formula": "TlYbInTe3", "space_group": "Cmcm", "property": "relaxed structure and formation energy", "method": {"name": "r²SCAN+rVV10", "program": "our DFT code", "known_error": "On compounds with a large volume per atom in our tests, it missed measured formation enthalpies by 0.06 eV per atom and volumes by 1.7% on average. Its competing phases and elements may have used any of our builds. Put on one zero, their energies agreed within 0.13 meV per atom in nine of ten, but about one magnetic run in fifty ended in another state."}, "notes": ["A learned potential took the relaxation's first steps, and DFT finished it. No distortion of lower symmetry was looked for, except any that an order of spins or orbitals brings, so the crystal may be unstable against one.", "The values with spin–orbit coupling rest on a further run, with no atom moved and the spins started along c. All the others leave it out. In our tests on six compounds, our DFT code and VASP differed by 0.01 eV per atom on average in the coupling's effect on the formation energy.", "The hull is built from a list of measured and predicted phases of these elements, in the same method. Most of those were relaxed by a learned potential and then loosely by DFT, which in a few left the potential's cell as it was.", "Without spin–orbit coupling, which lowers free atoms of Tl, Pb, Bi and Po, the cohesive energy is too high.", "A label such as Te1 counts that element's sites, in the structure's order.", "The formation energy is relative to hcp Tl, fcc Yb, fcc In and trigonal Te.", "Our list of phases has no other structure of this formula, so none was compared.", "r²SCAN binds trivalent Yb too weakly, by about 0.6 eV for each Yb atom beyond its usual error, and divalent YbCl₂ by 0.4, in our tests against measurement."], "caution": "Some of these results are doubtful; see the notes after them.", "values": {"formation_energy_eV_per_atom": -0.877, "energy_above_hull_meV_per_atom": 54, "cohesive_energy_eV_per_atom": 3.34, "band_gap_eV": 0.0, "states_at_fermi_level_per_eV_per_atom": null, "unenhanced_sommerfeld_coefficient_mJ_per_K2_per_mol_of_atoms": null, "density_g_per_cm3": 7.24, "volume_Å3_per_atom": 33.44, "magnetic_order": "ferromagnetic", "kind_of_order_is_decided_in_this_method": false, "net_moment_μB_per_formula_unit": 0.07, "formation_energy_with_spin_orbit_eV_per_atom": -0.845, "band_gap_with_spin_orbit_eV": 0.0, "states_at_fermi_level_with_spin_orbit_per_eV_per_atom": null, "dimensions_of_bonding": 3, "is_polar": false, "nearest_neighbours_Å": {"In–Te": 2.77, "Yb–Te": 3.16, "Tl–Te": 3.51}, "neighbours": {"Tl": "8 Te (2 at 3.51, 4 at 3.54 and 2 at 4.04 Å) and 2 In at 3.83 Å", "Yb": "6 Te (4 at 3.16 and 2 at 3.19 Å) and 4 In at 3.74 Å [YbTe₆ octahedron, angles 86 to 94°]", "In": "4 Te (2 at 2.77 and 2 at 2.87 Å) and 4 Yb at 3.74 Å [InTe₄ tetrahedron, angles 103 to 111°]", "Te1": "2 In at 2.87 Å (103° apart), 2 Yb at 3.19 Å and 2 Tl at 3.51 Å", "Te2": "1 In at 2.77 Å, 2 Yb at 3.16 Å and 3 Tl (2 at 3.54 and 1 at 4.04 Å)"}, "lowest_mixture_of_other_formulas": [{"formula": "TlInTe2", "space_group": "I4/mcm", "share_of_atoms": 0.667, "formation_energy_eV_per_atom": -0.476, "structure_is_from": "the Materials Project"}, {"formula": "YbTe", "space_group": "Fm-3m", "share_of_atoms": 0.333, "formation_energy_eV_per_atom": -1.84, "structure_is_from": "the Materials Project"}], "energy_above_that_mixture_meV_per_atom": 54}, "structure": {"cell": {"a": 4.506, "b": 15.149, "c": 11.757}, "sites": [["Tl", "4c", 0, 0.24, 0.25], ["Yb", "4a", 0, 0, 0], ["In", "4c", 0, 0.5352, 0.25], ["Te", "4c", 0, 0.918, 0.25], ["Te", "8f", 0, 0.3604, 0.5566]], "relaxed_in": "r²SCAN+rVV10", "before_relaxation": {"source": "a calculated one from the Open Quantum Materials Database", "space_group": "Cmcm", "cell": {"a": 4.489, "b": 15.761, "c": 12.124}, "sites": [["Tl", "4c", 0, 0.2391, 0.25], ["Yb", "4a", 0, 0, 0], ["In", "4c", 0, 0.5367, 0.25], ["Te", "4c", 0, 0.9215, 0.25], ["Te", "8f", 0, 0.3634, 0.5619]]}}, "notes_on_the_results": {"notes": ["Through its 8 Te, Tl shares faces with 2 Tl, edges with 4 Tl, 6 Yb and 3 In, and corners with 4 Yb and 4 In. Through its 6 Te, Yb shares edges with 6 Tl, 2 Yb and 4 In, and corners with 4 Tl and 2 Yb (Yb–Te–Yb 134°). Through its 4 Te, In shares edges with 3 Tl and 4 Yb, and corners with 4 Tl and 2 In (In–Te–In 103°).", "The magnetic order is undecided, since no order with opposed spins was tried. DFT often gives a metal weak moments that the real one lacks, so this one's may not be real.", "It has no gap, as the valence and conduction bands overlap, by at least 0.17 eV. r²SCAN puts ytterbium's filled 4f states too high, which often closes a gap, and then makes its magnetic order unreliable. In that functional the crystal's electrons nearly fill whole bands, so the real one may well be a semiconductor.", "Its moment on Yb probably comes from its 4f states lying too high, since divalent Yb has none.", "No value is given for the states at the Fermi level or the Sommerfeld coefficient, since the states vary too steeply with energy there for an average to describe them."]}, "run_times": {"relaxation_and_ground_state": ["The learned potential PET-MAD, first guess at the structure, which DFT may not use (12 atoms): 11 s on 4 vCPUs (AMD EPYC).", "Our DFT code, r²SCAN+rVV10 single point, 2 runs (12 atoms): 26 s (96 k-points, light settings) and 33 s (24 k-points, spin-polarised) on 4 vCPUs (Intel Xeon).", "Our DFT code, r²SCAN+rVV10 single point, 2 runs (12 atoms, 96 k-points, spin-polarised, light settings): 15 to 21 s each on 16 vCPUs (Intel Xeon).", "Our DFT code, r²SCAN+rVV10 relaxation, 3 runs (12 atoms): from 38 s (288 k-points, 4 steps) to 1.9 min (96 k-points, spin-polarised, 9 steps) on 16 vCPUs (Intel Xeon), summing to 3.9 min.", "Our DFT code, r²SCAN+rVV10 single point with band energies (12 atoms, 288 k-points, bands at 131 k-points, spin-polarised): 60 s on 16 vCPUs (Intel Xeon).", "Our DFT code, r²SCAN+rVV10 single point with density of states (12 atoms, 81 k-points, 648-point k-mesh for the density of states, spin-polarised): 17 s on 16 vCPUs (AMD EPYC).", "Our DFT code, r²SCAN+rVV10+SOC single point with density of states (12 atoms, 81 k-points, 648-point k-mesh for the density of states): 2.8 min on 16 vCPUs (Intel Xeon).", "Together these used 2.3 vCPU-hours."]}}